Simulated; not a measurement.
{"formula": "UNpMnFe", "space_group": "F-43m", "property": "orbital make-up of the electronic states", "method": {"name": "r²SCAN, with Löwdin's projections of the states", "program": "our DFT code", "known_error": "In our tests on 61 crystals, our DFT code and VASP agreed within 0.05 eV on a centre and 1 point on a share nine times in ten, but another choice of orbitals often changes a share by 10 to 60% of itself, and typically moves a centre by 0.1 eV, or by 0.3 for an early metal's d and 0.7 for a metal's p."}, "notes": ["Our DFT code projects the states on free atoms' orbitals, made orthogonal by Löwdin's method, and our own script averages over energy, so counts and shares are approximate.", "A shell's centre is the mean energy of the middle 80% of its filled states, over all its element's atoms, and its marks are the means around their 10% and 90% points. Its count includes its share of the bonds, so a formally empty shell has one too.", "Energies are from the Fermi level, and states are counted down to −12 eV, or −17 for U 6d and Np 6d. A shell may have gaps between its marks, so its centre is a mean and needn't be a level. Weight in a distant band can pull a mark far out, and the centre too.", "In reality the 5f states of U and Np are much changed by spin–orbit coupling and by correlation, which are left out, so their figures are only a rough guide.", "Densities of states are of both spins, and are converged to about 5%, except beside narrow peaks and in dips. Those at the Fermi level are averaged over about 0.1 eV, so beside a steep edge they take in its tail.", "The rest of the states lies in shells that aren't named, such as most elements' outer s, or in no orbital, as between the atoms. Most metals' empty p shells aren't projected on, so their neighbours' counts and shares take in part of that weight.", "The d shells of U and Np are wide enough to take in part of the neighbours' states, so their weight in the filled states and at the Fermi level can be too high.", "The remaining notes are on the crystal's structure and ground state.", "A partly filled 5f shell has several states in r²SCAN, and a calculation can end in one that is up to 0.1 eV per atom above the lowest, with another gap and another ranking of the magnetic orders. In our tests, r²SCAN's volumes for metals with moments on uranium, plutonium or americium ran from 6% too small to 15% too large.", "The ground state's moments on uranium and neptunium are the spins alone, without the orbital moments that spin–orbit coupling brings. The real moments on uranium and neptunium, and their order, may be quite different, and in many such metals they vanish.", "DFT can miss strong correlation in the 5f bands of uranium and neptunium, so the real states at the Fermi level may be quite different.", "r²SCAN can give a metal moments that are too large, or that the real one lacks, and can choose the wrong order."], "structure": {"cell": {"a": 6.39}, "sites": [["U", "4a", 0, 0, 0], ["Np", "4c", 0.25, 0.25, 0.25], ["Mn", "4d", 0.75, 0.75, 0.75], ["Fe", "4b", 0.5, 0.5, 0.5]], "relaxed_in": "r²SCAN", "starting_structure": "a calculated one from the Alexandria database"}, "values": {"filled_shells": {"U 6d": {"electrons_per_atom": 3.1, "centre_eV": -2.75, "lower_mark_eV": -4.6, "upper_mark_eV": -0.8}, "U 5f": {"electrons_per_atom": 3.0, "centre_eV": -1.34, "lower_mark_eV": -2.9, "upper_mark_eV": -0.3}, "Np 6d": {"electrons_per_atom": 3.0, "centre_eV": -2.71, "lower_mark_eV": -4.6, "upper_mark_eV": -0.9}, "Np 5f": {"electrons_per_atom": 4.2, "centre_eV": -1.22, "lower_mark_eV": -2.5, "upper_mark_eV": -0.4}, "Mn 3d": {"electrons_per_atom": 5.6, "centre_eV": -2.7, "lower_mark_eV": -4.1, "upper_mark_eV": -1.1}, "Fe 3d": {"electrons_per_atom": 6.6, "centre_eV": -2.74, "lower_mark_eV": -4.1, "upper_mark_eV": -1.0}}, "states_at_the_fermi_level_per_eV_per_atom": 1.08, "mean_states_per_eV_per_atom_in_ranges_from_the_fermi_level": {"−1.5 to 0 eV": 1.46, "−0.3 to 0 eV": 0.75, "0 to 0.3 eV": 1.31, "0 to 1.5 eV": 2.32}, "shares_at_the_fermi_level_percent": {"U 5f": 28, "Np 5f": 26, "Fe 3d": 20, "Mn 3d": 15, "U 6d": 5, "Np 6d": 1, "the rest": 5}, "states_at_the_fermi_level_per_eV_per_atom_of_its_element": {"U 6d": 0.21, "U 5f": 1.2, "Np 6d": 0.059, "Np 5f": 1.12, "Mn 3d": 0.65, "Fe 3d": 0.88}}, "ground_state": {"method": "r²SCAN", "program": "our DFT code", "energy_above_hull_meV_per_atom": 0, "magnetic_order": "ferrimagnetic"}, "notes_on_the_results": {"notes": ["Within 1.5 eV of the Fermi level the density of states, per eV and atom and averaged over about 0.1 eV, is highest (4.10) at +1.00 eV. Within 1.5 eV of the Fermi level it is lowest (0.74) at −0.20 eV."]}, "run_times": {"this_property": ["Our DFT code, r²SCAN single point with density of states (4 atoms, 10×10×10 k-mesh, 18×18×18 k-mesh for the density of states, spin-polarised): 2.2 min on 4 vCPUs (Intel Xeon)."]}}